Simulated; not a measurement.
{"formula": "Y2PtGa", "space_group": "P2_1/m", "property": "orbital make-up of the electronic states", "method": {"name": "r²SCAN, with Löwdin's projections of the states", "program": "our DFT code", "known_error": "In our tests on 61 crystals, our DFT code and VASP agreed within 0.05 eV on a centre and 1 point on a share nine times in ten, but another choice of orbitals often changes a share by 10 to 60% of itself, and typically moves a centre by 0.1 eV, or by 0.3 for an early metal's d and 0.7 for a metal's p."}, "notes": ["Our DFT code projects the states on free atoms' orbitals, made orthogonal by Löwdin's method, and our own script averages over energy, so counts and shares are approximate.", "A shell's centre is the mean energy of the middle 80% of its filled states, over all its element's atoms, and its marks are the means around their 10% and 90% points. Its count includes its share of the bonds, so a formally empty shell has one too.", "Energies are from the Fermi level, and states are counted down to −12 eV, or −17 for Y 4d, Ga 4s and Ga 4p. A shell may have gaps between its marks, so its centre is a mean and needn't be a level. Weight in a distant band can pull a mark far out, and the centre too.", "Densities of states are of both spins, and are converged to about 5%, except beside narrow peaks and in dips. Those at the Fermi level are averaged over about 0.1 eV, so beside a steep edge they take in its tail.", "The rest of the states lies in shells that aren't named, such as most elements' outer s, or in no orbital, as between the atoms. Most metals' empty p shells aren't projected on, so their neighbours' counts and shares take in part of that weight.", "The d shell of Y is wide enough to take in part of the neighbours' states, so its weight in the filled states and at the Fermi level can be too high.", "These states are calculated without spin–orbit coupling, which would split Pt 5d."], "values": {"filled_shells": {"Y 4d": {"electrons_per_atom": 2.0, "centre_eV": -2.15, "lower_mark_eV": -5.2, "upper_mark_eV": -0.3}, "Pt 5d": {"electrons_per_atom": 8.9, "centre_eV": -3.5, "lower_mark_eV": -4.1, "upper_mark_eV": -2.6}, "Ga 4s": {"electrons_per_atom": 1.3, "centre_eV": -6.24, "lower_mark_eV": -7.5, "upper_mark_eV": -2.4}, "Ga 4p": {"electrons_per_atom": 2.5, "centre_eV": -1.87, "lower_mark_eV": -4.5, "upper_mark_eV": -0.2}}, "states_at_the_fermi_level_per_eV_per_atom": 0.7, "mean_states_per_eV_per_atom_in_ranges_from_the_fermi_level": {"−1.5 to 0 eV": 0.69, "−0.3 to 0 eV": 0.74, "0 to 0.3 eV": 0.62, "0 to 1.5 eV": 0.68}, "shares_at_the_fermi_level_percent": {"Y 4d": 47, "Ga 4p": 33, "Pt 5d": 7, "Ga 4s": 1, "the rest": 11}, "states_at_the_fermi_level_per_eV_per_atom_of_its_element": {"Y 4d": 0.67, "Pt 5d": 0.2, "Ga 4s": 0.028, "Ga 4p": 0.94}}, "structure": {"cell": {"a": 5.883, "b": 4.401, "c": 7.64, "beta": 111.98}, "sites": [["Y", "2e", 0.1793, 0.25, 0.4132], ["Y", "2e", 0.7273, 0.25, 0.9339], ["Pt", "2e", 0.1522, 0.25, 0.7904], ["Ga", "2e", 0.6172, 0.25, 0.2927]], "relaxed_in": "r²SCAN", "starting_structure": "a calculated one from the Alexandria database"}, "ground_state": {"method": "r²SCAN", "program": "our DFT code", "energy_above_hull_meV_per_atom": 28, "magnetic_order": "none"}, "notes_on_the_results": {"notes": ["Within 1.5 eV of the Fermi level the density of states, per eV and atom and averaged over about 0.1 eV, is highest (0.98) at +1.45 eV. Within 1.5 eV of the Fermi level it is lowest (0.29) at +0.50 eV."]}, "run_times": {"this_property": ["Our DFT code, r²SCAN single point with density of states (8 atoms, 280 k-points, 1,800-point k-mesh for the density of states): 40 s on 16 vCPUs (AMD EPYC)."]}}